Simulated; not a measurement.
{"formula": "NaV3(SO4)2(OH)6", "space_group": "R-3m", "property": "electric field gradients and quadrupole couplings", "method": {"name": "r²SCAN+U (U = 1 eV on V)", "program": "dft", "known_error": "In our tests on 74 crystals, none a known magnet or with a U, 83 quadrupole couplings lay typically 10% from the measured ones, but small ones can be far off, and in four salts with nearly degenerate d orbitals Fe's Mössbauer splittings were mostly 1.6 to 3 times too large."}, "notes": ["The gradients are for atoms at rest. Vzz is the tensor's principal value of largest size. A coupling is the size of eQVzz/h, for the isotope's tabulated quadrupole moment Q (Stone, IAEA, INDC(NDS)-0833, 2021). A site's number counts its element's sites in the structure's order.", "The gradients are those of the magnetic state, whose order, uneven filling of the orbitals or slight distortion can give a site a gradient or an asymmetry that the structure's symmetry forbids. Where it makes a site's atoms differ, the largest is given. An NQR line leaves out the hyperfine field of that order, which would split it.", "Our tests had no ²H. Where water or a CH₃, NH₃ or NH₄ group turns, a measured coupling is an average, and can be far smaller.", "The remaining notes are on the crystal's structure and ground state.", "In our tests on oxides, the gap in r²SCAN with a U missed measured ones by 0.5 eV on average, and was about as often too wide as too narrow.", "r²SCAN+U can choose the wrong magnetic order, or give one to a crystal that really has none."], "caution": "The crystal's structure or ground state is in some doubt; see the notes after the results.", "structure": {"cell": {"a": 7.286, "c": 16.832}, "sites": [["Na", "3a", 0, 0, 0], ["V", "9d", 0.5, 0, 0.5], ["H", "18h", 0.1386, 0.8614, 0.5615], ["S", "6c", 0, 0, 0.3111], ["O", "6c", 0, 0, 0.3982], ["O", "18h", 0.111, 0.889, 0.7179], ["O", "18h", 0.127, 0.873, 0.1331]], "relaxed_in": "r²SCAN+U (U = 1 eV on V)", "starting_structure": "a measured one, of the deuterated compound, from the Crystallography Open Database"}, "values": {"sites": {"Na": {"Vzz_1e21_V_per_m2": -0.51, "asymmetry": 0.0, "Vzz_axis": "along c", "isotope": "23Na", "quadrupole_coupling_size_MHz": 1.28, "highest_NQR_line_MHz": 0.642}, "V": {"Vzz_1e21_V_per_m2": 5.66, "asymmetry": 0.6, "isotope": "51V", "quadrupole_coupling_size_MHz": 7.12, "highest_NQR_line_MHz": 1.47}, "H": {"Vzz_1e21_V_per_m2": 3.7, "asymmetry": 0.06, "isotope": "2H", "quadrupole_coupling_size_MHz": 0.255, "highest_NQR_line_MHz": 0.195}, "S": {"Vzz_1e21_V_per_m2": -1.51, "asymmetry": 0.0, "isotope": "33S", "quadrupole_coupling_size_MHz": 2.53, "highest_NQR_line_MHz": 1.26}, "O1": {"Vzz_1e21_V_per_m2": 13.1, "asymmetry": 0.0, "isotope": "17O", "quadrupole_coupling_size_MHz": 8.13, "highest_NQR_line_MHz": 2.44}, "O2": {"Vzz_1e21_V_per_m2": 13.8, "asymmetry": 0.3, "isotope": "17O", "quadrupole_coupling_size_MHz": 8.54, "highest_NQR_line_MHz": 2.52}, "O3": {"Vzz_1e21_V_per_m2": 9.66, "asymmetry": 0.55, "isotope": "17O", "quadrupole_coupling_size_MHz": 5.98, "highest_NQR_line_MHz": 1.7}}}, "ground_state": {"method": "r²SCAN+U", "program": "dft", "energy_above_hull_meV_per_atom": 0, "magnetic_order": "ferromagnetic", "kind_of_order_is_decided_in_this_method": false}, "notes_on_the_results": {"notes": ["The remaining notes are on the crystal's structure and ground state.", "The magnetic order is undecided, since the lowest states are too close to rank with confidence.", "The electrons with a U may settle in several states, and this is the lowest that a search found in this cell."]}, "run_times": {"this_property": ["r²SCAN+U single point with electric field gradients (26 atoms, 196 k-points, spin-polarised): 28 s on 16 vCPUs (AMD EPYC)."]}}